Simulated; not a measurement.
{"formula": "Na2Cu2B12O21", "space_group": "C2/c", "property": "relaxed structure and formation energy", "method": {"name": "r²SCAN", "program": "dft", "known_error": "On oxides and halides in our tests, it missed measured formation enthalpies by 0.07 eV per atom and volumes by 1% on average. Its competing phases and elements may have used any of our builds. Put on one zero, their energies agreed within 0.13 meV per atom in nine of ten, but about one magnetic run in fifty ended in another state."}, "notes": ["A learned potential took the relaxation's first steps, and DFT finished it. No distortion of lower symmetry was looked for, except any that an order of spins or orbitals brings, so the crystal may be unstable against one.", "The hull is built from a list of measured and predicted phases of these elements, in the same method. Most of those were relaxed by a learned potential and then loosely by DFT, which in a few left the potential's cell as it was.", "In our tests the cohesive energies of 22 transition metals missed by 0.4 eV per atom on average, and a compound carries its elements' errors in proportion.", "A label such as B1 counts that element's sites, in the structure's order.", "The formation energy is relative to bcc Na, fcc Cu, α-rhombohedral B and O₂ molecules.", "Our list of phases has no other structure of this formula, so none was compared.", "Its gap is called direct or indirect in the zone of the magnetic cell, which is twice as large as the crystal's primitive cell and folds its bands.", "r²SCAN can choose the wrong magnetic order, or give one to a crystal that really has none."], "caution": "Some of these results are doubtful; see the notes after them.", "values": {"formation_energy_eV_per_atom": -2.383, "energy_above_hull_meV_per_atom": 4, "cohesive_energy_eV_per_atom": 6.27, "band_gap_eV": 2.05, "gap_is_direct": true, "least_direct_gap_eV": 2.05, "density_g_per_cm3": 2.72, "volume_Å3_per_atom": 10.54, "magnetic_order": "antiferromagnetic", "kind_of_order_is_decided_in_this_method": true, "net_moment_μB_per_formula_unit": 0.0, "dimensions_of_bonding": 3, "is_polar": false, "nearest_neighbours_Å": {"B–O": 1.35, "Cu–O": 1.95, "Na–O": 2.34}, "neighbours": {"Na": "7 O at 2.34 to 2.84 Å", "Cu": "6 O (4 at 1.95 to 1.99 and 2 at 2.59 to 2.69 Å)", "B1 and B4": "4 O at 1.41 to 1.59 Å", "B2, B3, B5 and B6": "3 O at 1.35 to 1.39 Å", "O1 and O10": "2 B at 1.35 to 1.43 Å (112 to 124° apart)", "O2 and O6": "2 B at 1.37 to 1.45 Å (118 to 120° apart), 1 Na at 2.42 to 2.54 Å and 1 Cu at 2.59 to 2.69 Å", "O3": "1 B at 1.36 Å, 2 Cu at 1.95 and 1.96 Å and 1 Na at 2.69 Å", "O4 and O7": "2 B (1 at 1.38 and 1 at 1.55 to 1.59 Å) (116 to 120° apart) and 1 Cu at 1.96 to 1.99 Å", "O5 and O9": "2 B at 1.35 to 1.48 Å (120 to 122° apart) and 1 Na at 2.34 to 2.39 Å", "O8 and O11": "2 B at 1.36 to 1.39 Å (119 to 132° apart) and 1 Na at 2.79 to 2.84 Å"}, "shortest_distances_of_other_pairs_Å": {"Na–B": 2.87, "Cu–B": 2.92, "Cu–Cu": 3.04, "Na–Cu": 3.65}, "lowest_mixture_of_other_formulas": [{"formula": "Na2B8O13", "space_group": "P2_1/c", "share_of_atoms": 0.622, "formation_energy_eV_per_atom": -2.567, "structure_is_from": "the Materials Project"}, {"formula": "CuB2O4", "space_group": "I-42d", "share_of_atoms": 0.378, "formation_energy_eV_per_atom": -2.092, "structure_is_from": "the Materials Project"}], "energy_above_that_mixture_meV_per_atom": 4}, "structure": {"cell": {"a": 23.521, "b": 4.689, "c": 17.313, "beta": 125.22}, "sites": [["Na", "8f", 0.1356, 0.0921, 0.4901], ["Cu", "8f", 0.0484, 0.01, 0.1073], ["B", "8f", 0.0152, 0.4071, 0.8275], ["B", "8f", 0.0572, 0.4424, 0.9914], ["B", "8f", 0.0869, 0.114, 0.7973], ["B", "8f", 0.1616, 0.4267, 0.1534], ["B", "8f", 0.165, 0.239, 0.2934], ["B", "8f", 0.2474, 0.4139, 0.8161], ["O", "4e", 0, 0.4258, 0.25], ["O", "8f", 0.0305, 0.4226, 0.4067], ["O", "8f", 0.0367, 0.1752, 0.9956], ["O", "8f", 0.0489, 0.2043, 0.7047], ["O", "8f", 0.0739, 0.21, 0.8593], ["O", "8f", 0.1068, 0.416, 0.572], ["O", "8f", 0.1317, 0.2458, 0.1968], ["O", "8f", 0.1424, 0.0702, 0.3347], ["O", "8f", 0.1927, 0.2285, 0.1217], ["O", "8f", 0.2103, 0.3712, 0.7217], ["O", "8f", 0.2221, 0.4044, 0.3535]], "relaxed_in": "r²SCAN", "before_relaxation": {"source": "a calculated one from the Materials Project", "space_group": "C2/c", "cell": {"a": 23.675, "b": 4.714, "c": 17.416, "beta": 125.04}, "sites": [["Na", "8f", 0.1395, 0.0883, 0.4899], ["Cu", "8f", 0.048, 0.0093, 0.1065], ["B", "8f", 0.0157, 0.4133, 0.8277], ["B", "8f", 0.0575, 0.4492, 0.9915], ["B", "8f", 0.087, 0.1198, 0.7967], ["B", "8f", 0.1618, 0.4323, 0.1534], ["B", "8f", 0.1647, 0.2402, 0.2928], ["B", "8f", 0.2466, 0.4075, 0.8158], ["O", "4e", 0, 0.4194, 0.25], ["O", "8f", 0.0312, 0.4165, 0.4069], ["O", "8f", 0.0367, 0.1825, 0.9957], ["O", "8f", 0.0483, 0.2088, 0.7042], ["O", "8f", 0.0748, 0.218, 0.8593], ["O", "8f", 0.1076, 0.4109, 0.5717], ["O", "8f", 0.1318, 0.2497, 0.1966], ["O", "8f", 0.1423, 0.0664, 0.3335], ["O", "8f", 0.194, 0.2361, 0.1223], ["O", "8f", 0.2097, 0.3644, 0.7218], ["O", "8f", 0.2214, 0.4077, 0.3532]]}}, "notes_on_the_results": {"notes": ["Through its 7 O, Na shares edges with 2 Cu and 3 B, and corners with 7 B. Through its 6 O, Cu shares edges with 2 Na and 1 Cu, and corners with 10 B. Through its 3 to 4 O, each B shares an edge with 0 to 1 Na, and corners with 0 to 2 Na, 0 to 4 Cu and 2 to 4 B (B–O–B 112 to 132°).", "The relaxed crystal is itself among the listed phases, one from the Materials Project, and the Materials Project or the COD lists a sample in its space group.", "Without a U, the gap in r²SCAN of a compound with moments on an open d shell can be several times too narrow."]}, "run_times": {"relaxation_and_ground_state": ["The learned potential PET-MAD, first guess at the structure, which DFT may not use (74 atoms): 29 s on 4 vCPUs (AMD EPYC).", "r²SCAN single point, 18 runs: from 8 s (74 atoms, 12 k-points, light settings) to 2.0 min (148 atoms, 30 k-points, spin-polarised) on 16 vCPUs (AMD EPYC), summing to 9.5 min.", "r²SCAN relaxation, 2 runs (spin-polarised): 33 s (74 atoms, 12 k-points, 7 steps) and 88 s (148 atoms, 8 k-points, 8 steps) on 16 vCPUs (AMD EPYC).", "r²SCAN single point with band energies, 2 runs (148 atoms, 30 k-points, spin-polarised): 2.3 min (bands at 7 k-points) and 6.7 min (bands at 79 k-points) on 16 vCPUs (AMD EPYC).", "Together these used 5.5 vCPU-hours."]}}